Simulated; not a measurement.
{"formula": "C14H26CoO6", "space_group": "P-1", "property": "relaxed structure and formation energy", "method": {"name": "r²SCAN+rVV10", "program": "dft", "known_error": "On molecular and organic crystals with hydrogen in our tests, none with a Hubbard U, it put 14 formation energies 0.1 eV per atom below their measured enthalpies, and made volumes 5% too small, on average. Its competing phases and elements may have used any of our builds. Put on one zero, their energies agreed within 0.13 meV per atom in nine of ten, but about one magnetic run in fifty ended in another state."}, "notes": ["The hull is built from a list of measured and predicted phases of these elements, in the same method. Most of those were relaxed by a learned potential and then loosely by DFT, which in a few left the potential's cell as it was.", "In our tests the cohesive energies of 22 transition metals missed by 0.4 eV per atom on average, and a compound carries its elements' errors in proportion.", "The formation energy leaves out zero-point energy, which matters with so much hydrogen.", "The cohesive energy is relative to free atoms, and not to free molecules.", "An organic compound can lie far above the hull and still keep, since its bonds change only over high barriers.", "The groups are judged by their atoms' distances, and leave out bonds to metals.", "A label such as H1 counts that element's sites, in the structure's order.", "Our list of phases has no other structure of this formula, so none was compared.", "Without a U, the gap in r²SCAN+rVV10 of a compound with moments on an open d shell can be several times too narrow.", "r²SCAN+rVV10 can choose the wrong magnetic order, or give one to a crystal that really has none."], "caution": "Some of these results are doubtful; see the notes after them.", "values": {"formation_energy_eV_per_atom": -0.385, "energy_above_hull_meV_per_atom": 120, "cohesive_energy_eV_per_atom": 4.44, "band_gap_eV": 1.64, "gap_is_direct": false, "least_direct_gap_eV": 1.66, "density_g_per_cm3": 1.52, "volume_Å3_per_atom": 8.14, "magnetic_order": "ferromagnetic", "kind_of_order_is_decided_in_this_method": false, "net_moment_μB_per_formula_unit": 3.0, "covalent_groups_of_non_metals_per_formula_unit": {"C5H7O2": 2, "C2H6O": 2}, "dimensions_of_bonding": 0, "is_polar": false, "nearest_neighbours_Å": {"H–O": 0.99, "H–C": 1.08, "C–O": 1.27, "Co–O": 2.0}, "neighbours": {"Co": "6 O (2 at 2.00, 2 at 2.03 and 2 at 2.17 Å) [CoO₆ octahedron, angles 87 to 93°]", "H1, H2, H3, H4, H5, H6, H7, H8, H9, H10, H11 and H12": "1 C at 1.08 to 1.09 Å", "H13": "1 O at 0.99 Å, facing 1 O at 1.76 Å (O–H···O 174°)", "C1": "1 H at 1.08 Å and 2 C at 1.40 and 1.41 Å (C–C–C 126°)", "C2 and C3": "1 O at 1.27 to 1.28 Å and 2 C at 1.40 to 1.50 Å", "C4, C5 and C6": "3 H at 1.09 Å and 1 C at 1.50 to 1.51 Å", "C7": "2 H at 1.09 Å (108° apart), 1 O at 1.43 Å and 1 C at 1.51 Å (O–C–C 112°)", "O1 and O2": "1 C at 1.27 to 1.28 Å and 1 Co at 2.00 to 2.03 Å (C–O–Co 124 to 125°)", "O3": "1 H at 0.99 Å, 1 C at 1.43 Å and 1 Co at 2.17 Å (C–O–Co 115°)"}, "lowest_mixture_of_other_formulas": [{"formula": "H2O", "space_group": "R-3", "share_of_atoms": 0.383, "formation_energy_eV_per_atom": -1.067, "structure_is_from": "the Materials Project"}, {"formula": "CH4", "space_group": "I-43m", "share_of_atoms": 0.372, "formation_energy_eV_per_atom": -0.258, "structure_is_from": "the Materials Project"}, {"formula": "C", "share_of_atoms": 0.223}, {"formula": "Co", "share_of_atoms": 0.021}], "energy_above_that_mixture_meV_per_atom": 120}, "measured": ["Measured at 298 K: a = 5.312 Å, b = 8.875 Å, c = 9.479 Å, α = 74.44°, β = 81.49° and γ = 76.87° (Inorganic Chemistry, 2010; COD 4316513). The relaxed volume is 8.3% smaller. In the measured cell, the relaxed fractional coordinates put every atom but H within 0.20 Å of its measured place, and every H within 0.45 Å. A measured place of H is often rough, above all where it was found with X-rays, which hardly see H and put it too near the atom that it is bonded to.", "Measured: volume 8.88 Å³/atom (298 K, diffraction)."], "structure": {"cell": {"a": 5.236, "b": 8.725, "c": 8.949, "alpha": 74.57, "beta": 80.57, "gamma": 77.87}, "sites": [["Co", "1a", 0, 0, 0], ["H", "2i", -0.0303, 0.4738, 0.6767], ["H", "2i", 0.2165, 0.786, 0.5], ["H", "2i", 0.1778, 0.1892, 0.2655], ["H", "2i", 0.2071, 0.5692, 0.815], ["H", "2i", 0.2526, 0.4585, 1.0093], ["H", "2i", 0.2629, 0.5802, 0.4914], ["H", "2i", 0.24, 0.9097, 0.6818], ["H", "2i", 0.2967, 0.147, 0.4491], ["H", "2i", 0.3736, 0.3166, 0.3012], ["H", "2i", 0.44, 0.0383, 0.7083], ["H", "2i", 0.4941, 0.7046, 0.3882], ["H", "2i", 0.4942, 0.4222, 0.8571], ["H", "2i", 0.502, 0.8506, 0.9505], ["C", "2i", -0.008, 0.3529, 0.7512], ["C", "2i", 0.1369, 0.7573, 0.284], ["C", "2i", 0.1521, 0.32, 0.8708], ["C", "2i", 0.285, 0.7018, 0.425], ["C", "2i", 0.2816, 0.4516, 0.8875], ["C", "2i", 0.3444, 0.1919, 0.3234], ["C", "2i", 0.4114, 0.9127, 0.7352], ["O", "2i", 0.1406, 0.9011, 0.2061], ["O", "2i", 0.2032, 0.1828, 0.9664], ["O", "2i", 0.3441, 0.858, 0.9002]], "relaxed_in": "r²SCAN+rVV10", "before_relaxation": {"source": "a measured one from the Crystallography Open Database", "space_group": "P-1", "cell": {"a": 5.312, "b": 8.875, "c": 9.479, "alpha": 74.44, "beta": 81.49, "gamma": 76.87}, "sites": [["Co", "1a", 0, 0, 0], ["H", "2i", 0.0051, 0.4352, 0.6825], ["H", "2i", 0.1747, 0.7879, 0.4791], ["H", "2i", 0.2104, 0.1741, 0.2726], ["H", "2i", 0.2313, 0.5354, 0.8048], ["H", "2i", 0.2465, 0.4605, 0.9738], ["H", "2i", 0.2482, 0.6106, 0.4656], ["H", "2i", 0.2554, 0.8822, 0.7031], ["H", "2i", 0.3357, 0.1776, 0.4111], ["H", "2i", 0.3613, 0.3092, 0.2646], ["H", "2i", 0.4088, 0.0137, 0.7026], ["H", "2i", 0.4375, 0.728, 0.3929], ["H", "2i", 0.472, 0.405, 0.861], ["H", "2i", 0.4847, 0.8657, 0.9326], ["C", "2i", 0.0104, 0.3376, 0.7509], ["C", "2i", 0.1257, 0.7665, 0.2765], ["C", "2i", 0.1525, 0.3115, 0.8687], ["C", "2i", 0.2586, 0.7189, 0.4162], ["C", "2i", 0.2878, 0.4397, 0.8779], ["C", "2i", 0.3551, 0.1987, 0.3057], ["C", "2i", 0.3993, 0.9023, 0.7428], ["O", "2i", 0.1512, 0.8998, 0.1934], ["O", "2i", 0.1813, 0.1861, 0.9722], ["O", "2i", 0.3499, 0.8739, 0.8962]]}}, "notes_on_the_results": {"notes": ["DFT reaches this structure both by itself and after a learned potential has taken the relaxation's first steps. No distortion of lower symmetry was looked for, except any that an order of spins or orbitals brings, so the crystal may be unstable against one.", "Another state ties with parallel spins, which are shown by convention.", "The lowest orders that were compared lie within 1 meV per magnetic atom of each other, so in this method the crystal would order only below about 10 K, if at all, unless other pairs of spins couple more strongly.", "Its volume ends 8% smaller than in the measured structure from which it began. The calculation leaves out thermal and zero-point expansion.", "The strongest bonds, judged by their lengths, form separate CoH₂₆C₁₄O₆ groups, and the shortest contact between those is H–O at 1.76 Å. Between atoms other than H it is O–O at 2.74 Å.", "The formation energy is relative to ferromagnetic fcc Co (lower in r²SCAN+rVV10 than its usual form), H₂ molecules, graphite and O₂ molecules.", "The magnetic order is undecided, since the lowest states are too close to rank with confidence.", "The band gap is indirect, from the zone-boundary point k = (0, 0, 0.5) to the zone-boundary point k = (0.5, 0.5, 0). Both edges of the gap belong to the minority spin. The least direct gap within one spin lies at the zone-boundary point k = (0, 0, 0.5). Here k is in the reciprocal axes of the conventional cell."]}, "run_times": {"relaxation_and_ground_state": ["The learned potential PET-OMat, first guess at the structure, which DFT may not use (47 atoms): 25 s on 4 vCPUs (AMD EPYC).", "r²SCAN+rVV10 single point, 19 runs: from 5 s (47 atoms, 24 k-points, light settings) to 50 s (47 atoms, 120 k-points, spin-polarised) on 16 vCPUs, summing to 4.2 min.", "r²SCAN+rVV10 relaxation, 8 runs (spin-polarised): from 18 s (47 atoms, 32 k-points, 2 steps) to 65 s (47 atoms, 112 k-points, 2 steps) on 16 vCPUs, summing to 5.6 min.", "r²SCAN+rVV10 single point with band energies, 2 runs (47 atoms, 120 k-points, spin-polarised): 61 s (bands at 116 k-points) and 68 s (bands at 31 k-points) on 16 vCPUs (Intel Xeon).", "Together these used 3.2 vCPU-hours."]}}